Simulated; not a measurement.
{"formula": "Y2B3C2", "space_group": "Cmmm", "property": "core-level binding energy in X-ray photoemission", "of": {"line": "Y 3d5/2"}, "method": {"name": "HSE06 without the valence electrons' spin–orbit coupling, with a core electron lifted to the Fermi level on one atom in a supercell of 63 atoms, and the valence electrons relaxed (ΔSCF)", "program": "dft", "known_error": "In our tests without moments, this calculation in HSE06 put 15 measured lines of elements past Ti too low by 0.4 to 2.8 eV, so only differences between one element's crystals should be set against measurements."}, "notes": ["The energies are the calculation's own, with no measured line to set their scale. In the supercell, the DFT code's search for a lower state of the electrons was off. Satellites, vibrations and surfaces are left out."], "values": {"binding_energy_from_the_fermi_level_eV": 154.43, "counted_from": "the Fermi level"}, "structure": {"cell": {"a": 3.395, "b": 13.7, "c": 3.643}, "sites": [["Y", "4i", 0, 0.1361, 0], ["B", "2c", 0.5, 0, 0.5], ["B", "4j", 0, 0.2829, 0.5], ["C", "4j", 0, 0.3953, 0.5]], "relaxed_in": "r²SCAN", "starting_structure": "a measured one from the Crystallography Open Database"}, "ground_state": {"method": "r²SCAN", "program": "dft", "energy_above_hull_meV_per_atom": 3, "magnetic_order": "none"}, "notes_on_the_results": {"notes": ["The same calculation in plain r²SCAN gives 155.84 eV. Part of that difference is the core's own, and alike in all of the element's crystals."]}, "run_times": {"this_property": ["HSE06 single point (7 atoms, 324 k-points): 19 s on 16 vCPUs (AMD EPYC).", "HSE06 ΔSCF core-level binding energy from a ground state and a spin-polarised core-hole run (63 atoms, 36 k-points): 33 min on 32 vCPUs (Intel Xeon).", "r²SCAN single point (7 atoms, 324 k-points): 7 s on 4 vCPUs (AMD EPYC).", "r²SCAN ΔSCF core-level binding energy from a ground state and a spin-polarised core-hole run (63 atoms, 36 k-points): 1.7 min on 16 vCPUs (AMD EPYC).", "Together these used 18 vCPU-hours."]}}